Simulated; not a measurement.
{"formula": "MnNi9Sb2", "space_group": "P4/mmm", "property": "relaxed structure and formation energy", "method": {"name": "r²SCAN", "program": "dft", "known_error": "On magnetic metals in our tests, it missed measured formation enthalpies by 0.08 eV per atom and volumes by 2% on average. Its competing phases and elements may have used any of our builds. Put on one zero, their energies agreed within 0.13 meV per atom in nine of ten, but about one magnetic run in fifty ended in another state."}, "notes": ["A learned potential took the relaxation's first steps, and DFT finished it. No distortion of lower symmetry was looked for, except any that an order of spins or orbitals brings, so the crystal may be unstable against one.", "The values with spin–orbit coupling rest on a further run, with no atom moved and the spins started along c. All the others leave it out.", "The hull is built from a list of measured and predicted phases of these elements, in the same method. Most of those were relaxed by a learned potential and then loosely by DFT, which in a few left the potential's cell as it was.", "In our tests the cohesive energies of 22 transition metals missed by 0.4 eV per atom on average, and a compound carries its elements' errors in proportion.", "The states at the Fermi level are averaged over about 0.1 eV.", "A label such as Ni1 counts that element's sites, in the structure's order.", "Our list of phases has no other structure of this formula, so none was compared.", "r²SCAN can give a metal moments that are too large, or that the real one lacks, and can choose the wrong order."], "caution": "Some of these results are doubtful; see the notes after them.", "values": {"formation_energy_eV_per_atom": -0.128, "energy_above_hull_meV_per_atom": 25, "cohesive_energy_eV_per_atom": 4.31, "band_gap_eV": 0.0, "states_at_fermi_level_per_eV_per_atom": 0.49, "unenhanced_sommerfeld_coefficient_mJ_per_K2_per_mol_of_atoms": 1.16, "density_g_per_cm3": 9.42, "volume_Å3_per_atom": 12.15, "magnetic_order": "ferromagnetic", "kind_of_order_is_decided_in_this_method": false, "net_moment_μB_per_formula_unit": 6.17, "formation_energy_with_spin_orbit_eV_per_atom": -0.125, "band_gap_with_spin_orbit_eV": 0.0, "states_at_fermi_level_with_spin_orbit_per_eV_per_atom": 0.5, "dimensions_of_bonding": 3, "is_polar": false, "nearest_neighbours_Å": {"Mn–Ni": 2.51, "Ni–Ni": 2.51, "Ni–Sb": 2.59}, "neighbours": {"Mn": "12 Ni (8 at 2.51 and 4 at 2.59 Å) [cuboctahedron]", "Ni1": "8 Ni at 2.51 Å and 4 Mn at 2.59 Å [cuboctahedron]", "Ni2": "8 Ni (4 at 2.58 and 4 at 2.59 Å) and 4 Sb at 2.63 Å [cuboctahedron]", "Ni3": "8 Ni (4 at 2.58 and 4 at 2.64 Å) and 4 Sb at 2.59 Å [cuboctahedron]", "Ni4": "2 Mn at 2.51 Å, 8 Ni (2 at 2.51, 4 at 2.59 and 2 at 2.64 Å) and 2 Sb at 2.59 Å [cuboctahedron]", "Sb": "12 Ni (8 at 2.59 and 4 at 2.63 Å) [cuboctahedron]"}, "shortest_distances_of_other_pairs_Å": {"Mn–Sb": 3.55, "Mn–Mn": 3.66, "Sb–Sb": 3.66}, "lowest_mixture_of_other_formulas": [{"formula": "MnNi3", "space_group": "Pm-3m", "share_of_atoms": 0.333, "formation_energy_eV_per_atom": -0.203, "structure_is_from": "the Materials Project"}, {"formula": "NiSb", "space_group": "P6_3/mmc", "share_of_atoms": 0.333, "formation_energy_eV_per_atom": -0.255, "structure_is_from": "the Materials Project"}, {"formula": "Ni", "share_of_atoms": 0.333}], "energy_above_that_mixture_meV_per_atom": 25}, "structure": {"cell": {"a": 3.661, "c": 10.876}, "sites": [["Mn", "1a", 0, 0, 0], ["Ni", "1c", 0.5, 0.5, 0], ["Ni", "2e", 0, 0.5, 0.5], ["Ni", "2h", 0.5, 0.5, 0.3327], ["Ni", "4i", 0, 0.5, 0.1578], ["Sb", "2g", 0, 0, 0.3267]], "relaxed_in": "r²SCAN", "before_relaxation": {"source": "a calculated one from the Alexandria database", "space_group": "P4/mmm", "cell": {"a": 3.694, "c": 10.949}, "sites": [["Mn", "1a", 0, 0, 0], ["Ni", "1c", 0.5, 0.5, 0], ["Ni", "2e", 0, 0.5, 0.5], ["Ni", "2h", 0.5, 0.5, 0.3325], ["Ni", "4i", 0, 0.5, 0.157], ["Sb", "2g", 0, 0, 0.3252]]}}, "notes_on_the_results": {"notes": ["The formation energy is relative to antiferromagnetic δ-Mn (lower in r²SCAN than its usual form), ferromagnetic fcc Ni and rhombohedral Sb.", "The relaxed crystal is itself among the listed phases, one from Alexandria.", "The magnetic order is undecided, since the lowest states are too close to rank with confidence."]}, "run_times": {"relaxation_and_ground_state": ["The learned potential PET-OMat, first guess at the structure, which DFT may not use (12 atoms): 11 s on 4 vCPUs (AMD EPYC).", "r²SCAN single point, 3 runs (12 atoms, spin-polarised): from 16 s to 22 s (both of those: 256 k-points, light settings) on 4 vCPUs (AMD EPYC), summing to 57 s.", "r²SCAN single point, 9 runs (spin-polarised): from 15 s (24 atoms, 128 k-points, light settings) to 71 s (48 atoms, 64 k-points, light settings) on 16 vCPUs (AMD EPYC), summing to 4.9 min.", "r²SCAN relaxation, 2 runs (spin-polarised): 17 s (12 atoms, 256 k-points, 4 steps) and 70 s (24 atoms, 392 k-points, 5 steps) on 16 vCPUs (AMD EPYC).", "r²SCAN single point with band energies (12 atoms, 784 k-points, bands at 156 k-points, spin-polarised): 30 s on 16 vCPUs (AMD EPYC).", "r²SCAN single point with density of states (12 atoms, 128 k-points, 1,024-point k-mesh for the density of states, spin-polarised): 17 s on 16 vCPUs (AMD EPYC).", "r²SCAN+SOC single point with density of states (12 atoms, 128 k-points, 1,024-point k-mesh for the density of states): 52 s on 16 vCPUs (AMD EPYC).", "Together these used 2.2 vCPU-hours."]}}